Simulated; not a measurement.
{"formula": "Ti2CrNiRh2Al2", "space_group": "P-4m2", "property": "optical response and colour of a metal", "method": {"name": "r²SCAN", "program": "dft", "known_error": "In our tests on 21 metals, its reflectance near 633 nm missed the measured one by 4 percentage points in the median, but by 19 to 28 in copper, TiN and AuAl₂, and in an earlier test by 38 in VN."}, "notes": ["The spectrum is that of independent particles, without local fields or spin–orbit coupling. The free electrons' damping isn't calculated, but taken as 0.1 eV. The transitions between bands are smeared by 0.1 eV, and their lifetimes, which would smooth peaks and dips, are left out.", "A reflectance is a flat surface's at normal incidence, and the colour is that of its mirror reflection in daylight. They and ε are means over polarisations. The film is free-standing and has that mean ε, and the sunlight is AM1.5G. The sphere is far smaller than the wavelength, and a value for a range is a mean over photon energy. The dip is the lowest clear local minimum from 390 to 750 nm, and its place is only rough.", "These are the figures of the magnetic order that is given, and can change much with that order. The plasma energy and colour can be far off if the moments are false.", "The lowest plasmon is taken as the first energy at which ε₁ rises through zero with an ε₂ under 2, or under 5 if that zero is sharp. The strongest peak of energy loss can lie far higher. Over 8 eV ε₁ often grazes zero, so the plasmon can be many eV wide, and another zero could have counted. Its energy hasn't been tested against measurement.", "The remaining notes are on the crystal's structure and ground state.", "r²SCAN puts the magnetic metals Cr, Fe and Co too low in energy beside many of their compounds, so one that has been made can seem unstable, most of all where that element is among its competing phases.", "r²SCAN can give a metal moments that are too large, or that the real one lacks, and can choose the wrong order."], "values": {"unscreened_plasma_energy_of_free_electrons_eV": 2.73, "least_unscreened_plasma_energy_over_polarisations_eV": 2.67, "polarisation_of_plasmon_and_onset": "none, as they are those of the mean ε", "lowest_plasmon_eV": 17.13, "interband_onset_eV": null, "reflectance_percent": {"450 nm": 47, "550 nm": 50, "633 nm": 53, "650 nm": 53}, "permittivity_at_633_nm": {"ε1": 7.7, "ε2": 24}, "dip_in_reflectance": {"wavelength_nm": 460, "reflectance_percent": 47}, "interband_ε2": {"0.5 eV": 34, "0.75 eV": 34, "1 eV": 24, "1.25 eV": 22, "1.5 eV": 21, "2 eV": 23, "3 eV": 19, "5 eV": 10}, "colour_CIELAB": {"L*": 76, "a*": 2, "b*": 3, "C*": 3}, "sunlight_absorbed_by_an_opaque_piece_percent": 48, "daylight_through_a_10_nm_film_percent": 22, "width_of_hyperbolic_range_eV": 0.0, "absorption_of_a_small_sphere_in_water_um2_per_um3": {"400 to 700 nm": 11, "700 to 1350 nm": 4.2}, "mean_interband_ε2_from_800_to_2500_nm": 27}, "structure": {"cell": {"a": 4.252, "c": 6.041}, "sites": [["Ti", "2g", 0, 0.5, 0.251], ["Cr", "1a", 0, 0, 0], ["Ni", "1c", 0.5, 0.5, 0.5], ["Rh", "1b", 0.5, 0.5, 0], ["Rh", "1d", 0, 0, 0.5], ["Al", "2g", 0, 0.5, 0.7425]], "relaxed_in": "r²SCAN", "starting_structure": "a calculated one from the Open Quantum Materials Database"}, "ground_state": {"method": "r²SCAN", "program": "dft", "energy_above_hull_meV_per_atom": 26, "magnetic_order": "ferrimagnetic"}, "notes_on_the_results": {"notes": ["The free electrons' plasma energy is 2.73 eV (2.7 across c and 2.8 along c). The mean ε₁ first rises through zero at 0.43 eV, but with an ε₂ of 42 that is too damped to count as a plasmon. The lowest zero that is sharp, or has little loss, is the plasmon at 17.13 eV.", "Up to 8 eV, the mean ε₂ of the transitions between bands has a local peak of 25 at 1.8 eV. It is already over 1 at 0.3 eV, the lowest energy that is looked at, so no onset is given. A clear window, in which it stays under 1 just above the plasmon, is looked for only where the plasmon lies under 5 eV.", "The absorption of a small sphere of it in water has no strong, clear peak between 0.5 and 5 eV, but rises to 53 μm² per μm³ by 5 eV. The sphere's plasmon needs ε₁ near −3.5 and a small ε₂.", "From 0.40 eV to 0.45 eV, ε₁ is negative for one polarisation and positive for another. But to count as hyperbolic it has to be larger in size than ε₂ in both, and no such range is 0.05 eV wide. Within that stretch it comes nearest at 0.42 eV, where ε is −5.8 + 42i across c and 5.1 + 46i along c."]}, "run_times": {"this_property": ["r²SCAN single point with independent-particle optics (8 atoms, 768 k-points, 384-point k-mesh for the optics, 115 bands, k·p interpolation between the k-points, spin-polarised): 3.0 min on 4 vCPUs (AMD EPYC)."]}}